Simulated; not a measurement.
{"step": "AlF2I* → AlF2* + I*", "face": "Ni₂Al₃(10-11)", "about": "Part of a network of reactions for the thermal atomic layer deposition of Ni2Al3 on itself. The slab was cut from the crystal at rev-vdW-DF2's lattice (a = 4.023, c = 4.895 Å), and is 8.5 Å thick, with its lowest 56% of atoms held and Al outermost. In rev-vdW-DF2 it had the lowest surface energy of 27 endings of 9 low-index faces that aren't polar, each in its smallest cell, at chemical potentials midway between those of the film's equilibria with its two neighbouring solids. In rev-vdW-DF2's tests of this slab with Cl, CO and an adatom, a finer k-mesh than the energies' moved an energy of adsorption by up to 0.01 eV (0.9%), a wider cell (where the site was the same) by 0.01 eV (0.9%), and more held layers by 0.04 eV (2.9%), where the percentages are of those energies' mean size.", "method": "Plane-wave PAW DFT in our DFT code. rev-vdW-DF2 made the structures and vibrations, from starts that learned potentials proposed, and r²SCAN+rVV10, optB88-vdW and RPBE are single points on those structures. optB88-vdW is close kin to rev-vdW-DF2, so their agreement shows little, and RPBE has no dispersion, so it binds large fragments too weakly. A star marks what is adsorbed. Each fragment is alone in its cell on a clean face, where a film that grows is crowded and rough. Energies are electronic, with no zero-point energy unless they say so. The slab is Al60Ni30, with its lowest 50 atoms held, in a cell of 1.21 nm² by 25 Å, with a dipole correction. Its k-mesh is 2×2 shifted for structures and 3×3 for energies, which are extrapolated from a Gaussian smearing of 0.2 eV. Each energy had a search for lower electronic states. rev-vdW-DF2's also tested for a magnet, and the other methods have spin only where it found one. Wavenumbers are with the slab held still, so by the reduced mass the stretch of a bond to one of its atoms is too low, by up to about half where that atom is much the lighter. Reactants and products are each at their lowest found, and apart, from runs that aren't among those timed here. Free molecules and solids were relaxed in rev-vdW-DF2 too, in cells and meshes of their own, and each method has one cutoff for them and the slab. Atoms count as bonded within 1.22 times the sum of their covalent radii plus 0.1 Å, and hollows of different stacking aren't told apart.", "search": "The learned potential PET-MAD began 18 scans and 40 guesses with the bonds half made, and refined the lowest, which it also tried at 24 other places. Another learned potential climbed from 32 copies of the lowest tops. DFT tried 4 of the lowest paths, and a lower one may exist. Moves between sites and conformers are taken to be faster than the step. One calculator jumped between all these structures, which is the likely cause of any warning on its trajectory's energy.", "known_errors": ["Against 15 barriers of small molecules on Ru, Rh, Ir and NiAl, derived from measurements (three are those of functionals that match molecular beams, one of them RPBE), the mean absolute error was 0.41 eV (46% of the mean size) in rev-vdW-DF2, 0.50 (55%) in r²SCAN+rVV10, 0.35 (39%) in optB88-vdW and 0.16 (18%) in RPBE. On average rev-vdW-DF2 put the 7 from the gas 0.56 eV (77%) too low, the 5 splittings on the surface 0.29 eV (31%) too low and the 3 recombinations 0.28 eV (22%) too high. In rev-vdW-DF2, 29 differences between them of over 0.2 eV (0.87 on average) were 58% off, and 86% had the right sign. So rev-vdW-DF2 missed our pass mark (0.2 eV and 25%, with differences under 50% off and 85% right in sign). RPBE met it. Trends between faces are barely tested. No measured case had a halogen, a precursor or a large ligand, or was on Mo or a silicide.", "In all 26 whole reactions that were checked against tabulated enthalpies (of metal halides, carbonyls and RuO₄), all four methods put the way from the gaseous precursor to the film too far uphill, by a mean 1.6 to 1.9 eV a molecule (47% to 57% of the mean size). Their spread doesn't show this error, and how it's shared among the steps is unknown.", "A random 162 steps were searched again on PET-MAD alone, about three times as hard and from another seed. In rev-vdW-DF2 its top was over 0.1 eV lower (about 14% of a typical barrier) in 24, and that much higher in 11. Only 10 of the lower ones were converged saddles that lead to the products, and those were at most 0.5 eV lower.", "As a test of the program alone, VASP made r²SCAN+rVV10 single points on the same structures for 1099 steps of smaller fragments without spin. Its barriers differed from our DFT code's by a mean 0.004 eV (0.6% of their mean size), and by at most 0.03."], "outcome": "The top is a saddle that was converged on DFT's forces, with a negative curvature along its mode. DFT relaxations from its two sides gave the structures before and after it. Those could stop at 0.05 eV/Å, so either may be a shelf and no true minimum.", "top_above_the_reactants_eV": {"rev-vdW-DF2": 0.26, "r²SCAN+rVV10": 0.33, "optB88-vdW": 0.27, "RPBE": 0.28, "range": "0.07 eV, 25% of their mean size (0.07 eV without RPBE)"}, "top_above_the_free_molecule_eV": {"rev-vdW-DF2": -2.44, "r²SCAN+rVV10": -2.55, "optB88-vdW": -2.52, "RPBE": -1.75, "range": "0.80 eV, 35% of their mean size (0.11 eV without RPBE)", "signs": "agree"}, "reaction_energy_eV": {"rev-vdW-DF2": 0.03, "r²SCAN+rVV10": 0.08, "optB88-vdW": 0.06, "RPBE": -0.05, "range": "0.13 eV, of values near zero (0.05 eV without RPBE)", "signs": "differ, but only by RPBE's"}, "rates": {"about": "By transition-state theory, at kT/h over the highest in free energy of the top and the two sides, with no tunnelling, diffusion or count of equivalent paths. Where two fragments meet, a constant is per site, and is to be multiplied by both coverages. The adsorbate's atoms vibrate harmonically on a rigid slab, with imaginary modes and those under 50 cm⁻¹ raised to that, which understates the entropy of what is loosely bound.", "°C": [200, 300, 400], "forward": {"rev-vdW-DF2_zero_point_change_to_the_top_eV": -0.01, "rev-vdW-DF2_prefactor_over_the_top_at_300_°C_per_s": "4.7e+12", "log10_rate_constant_per_s": {"rev-vdW-DF2": [10.1, 10.6, 10.9], "r²SCAN+rVV10": [9.3, 9.9, 10.3], "optB88-vdW": [9.9, 10.4, 10.8], "RPBE": [9.8, 10.3, 10.7], "range": [0.8, 0.7, 0.6], "range_without_RPBE": [0.8, 0.7, 0.6]}}, "backward": {"rev-vdW-DF2_zero_point_change_to_the_top_eV": 0.0, "rev-vdW-DF2_prefactor_over_the_top_at_300_°C_per_s": "1.9e+12", "log10_rate_constant_per_s": {"rev-vdW-DF2": [9.9, 10.3, 10.6], "r²SCAN+rVV10": [9.6, 10.1, 10.4], "optB88-vdW": [10.1, 10.5, 10.7], "RPBE": [8.8, 9.4, 9.9], "range": [1.3, 1.1, 0.8], "range_without_RPBE": [0.5, 0.4, 0.3]}}, "from_the_gas": {"about": "Of an ideal gas that is trapped at every collision, and then either leaves or takes this step, on 15 sites a nm².", "collisions_per_site_and_s_at_10_Pa": [5800.0, 5300.0, 4900.0], "log10_chance_per_collision": {"rev-vdW-DF2": [0.0, 0.0, 0.0], "r²SCAN+rVV10": [0.0, 0.0, 0.0], "optB88-vdW": [0.0, 0.0, 0.0], "RPBE": [0.0, 0.0, 0.0], "range": [0.0, 0.0, 0.0], "range_without_RPBE": [0.0, 0.0, 0.0]}}}, "in_rev-vdW-DF2": {"apart": {"AlF2I*": "Al to 2 Al; F to 1 Al; I to 1 Al", "AlF2*": "Al to 3 Al; F to 1 Al", "I*": "I to 2 Al"}, "along_the_path": {"before": {"eV_against_the_top_on_the_structures_mesh": -0.25, "parting_Al1–I4_Å": 2.75, "bonded": "Al to 2 Al; F to 1 Al; I to 1 Al"}, "top": {"eV_against_the_top_on_the_structures_mesh": 0.0, "parting_Al1–I4_Å": 3.43, "bonded": "Al to 2 Al; F to 1 Al; I to 2 Al"}, "after": {"eV_against_the_top_on_the_structures_mesh": -0.01, "parting_Al1–I4_Å": 3.72, "bonded": "Al to 2 Al; F to 1 Al; I to 2 Al"}}, "at_the_top": {"bonds_to_the_slab_Å": {"Al1–Al(s)": [2.52, 3.16], "F2–Al(s)": [1.89], "I4–Al(s)": [2.77, 3.08]}, "own_bonds_Å": {"Al1–F2": 1.84, "Al1–F3": 1.66}, "bader_charge_e": -1.44, "bader_charges_e": {"Al1": 1.1, "F2": -0.97, "F3": -0.88, "I4": -0.69}, "work_function_eV": {"clean": 3.87, "with_it": 4.6}, "largest_move_of_a_slab_atom_Å": 0.26, "wavenumbers_cm-1": "28i 36 46 82 96 112 151 162 210 357 442 810", "structure_Å": "Al1 0.00 0.00 2.39; F2 0.44 -1.74 1.97; F3 0.23 0.07 4.04; I4 -3.24 1.12 2.62; Al(s) 0.41 -2.18 0.14; Al(s) -0.09 0.94 0.05; Al(s) -2.98 -0.05 0.12; Al(s) -3.56 2.85 0.09"}}, "notes": ["No barrier was sought between the gas and its adsorbed state."], "run_times": ["a search for a fragment's poses with the learned potential PET-MAD (94 atoms): 554 s on 16 vCPUs (AMD EPYC).", "a search for a step's saddles with the learned potential PET-MAD (94 atoms): 924 s on 16 vCPUs (AMD EPYC).", "rev-vdW-DF2 search for a saddle and its ends in our DFT code, with the learned potential PET-MAD choosing the steps, 2 runs (94 atoms): 263 to 2,265 s each on 16 vCPUs (AMD EPYC, Intel Xeon).", "rev-vdW-DF2 relaxation of a slab in our DFT code (90 atoms): 31 s on 16 vCPUs (AMD EPYC).", "rev-vdW-DF2 single point on a slab in our DFT code, with a search for lower electronic states, 3 runs (90 to 94 atoms): 43 to 650 s each on 16 vCPUs (Intel Xeon).", "r²SCAN+rVV10 single point on a slab in our DFT code, with a search for lower electronic states, 2 runs (90 to 94 atoms): 133 to 135 s each on 16 vCPUs (AMD EPYC).", "optB88-vdW single point on a slab in our DFT code, with a search for lower electronic states, 2 runs (90 to 94 atoms): 32 to 55 s each on 16 vCPUs (AMD EPYC, Intel Xeon).", "RPBE single point on a slab in our DFT code, with a search for lower electronic states, 2 runs (90 to 94 atoms): 35 to 42 s each on 16 vCPUs (AMD EPYC).", "searches for saddles and their ends with a learned potential, and not DFT (94 atoms): 24 s on one shared H100.", "rev-vdW-DF2 force constants of an adsorbate by finite differences in our DFT code (94 atoms): 560 s on 16 vCPUs (Intel Xeon)."]}